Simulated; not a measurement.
{"formula": "C5H8BF3N2", "space_group": "P2_1/m", "property": "relaxed structure and formation energy", "method": {"name": "r²SCAN+rVV10", "program": "dft", "known_error": "On molecular and organic crystals with hydrogen in our tests, none with a Hubbard U, it put 14 formation energies 0.1 eV per atom below their measured enthalpies, and made volumes 5% too small, on average. Its competing phases and elements may have used any of our builds. Put on one zero, their energies agreed within 0.13 meV per atom in nine of ten, but about one magnetic run in fifty ended in another state."}, "notes": ["The hull is built from a list of measured and predicted phases of these elements, in the same method. Most of those were relaxed by a learned potential and then loosely by DFT, which in a few left the potential's cell as it was.", "The formation energy leaves out zero-point energy, which matters with so much hydrogen.", "The cohesive energy is relative to free atoms, and not to free molecules.", "An organic compound can lie far above the hull and still keep, since its bonds change only over high barriers.", "The groups are judged by their atoms' distances, and leave out bonds to metals.", "A label such as C1 counts that element's sites, in the structure's order.", "The formation energy is relative to graphite, H₂ molecules, α-rhombohedral B, N₂ molecules and F₂ molecules.", "Our list of phases has no other structure of this formula, so none was compared.", "In a crystal of molecules, the gap in r²SCAN+rVV10 was typically 35 to 45% narrower than by G₀W₀ in our tests."], "values": {"formation_energy_eV_per_atom": -0.732, "energy_above_hull_meV_per_atom": 183, "cohesive_energy_eV_per_atom": 4.72, "band_gap_eV": 4.28, "gap_is_direct": true, "least_direct_gap_eV": 4.28, "density_g_per_cm3": 1.63, "volume_Å3_per_atom": 8.79, "magnetic_order": "none", "covalent_groups_of_non_metals_per_formula_unit": {"C5H8BF3N2": 1}, "dimensions_of_bonding": 0, "is_polar": false, "nearest_neighbours_Å": {"C–H": 1.08, "C–N": 1.35, "B–F": 1.4}, "neighbours": {"C1 and C2": "1 H at 1.08 Å, 1 C at 1.36 Å and 1 N at 1.37 to 1.38 Å (C–C–N 107°)", "C3 and C4": "3 H at 1.09 Å and 1 N at 1.46 Å", "C5": "2 N at 1.35 Å (106° apart) and 1 B at 1.63 Å", "H1, H2, H3, H4, H5 and H6": "1 C at 1.08 to 1.09 Å", "B": "3 F (1 at 1.40 and 2 at 1.41 Å) and 1 C at 1.63 Å", "N1 and N2": "3 C at 1.35 to 1.46 Å", "F1 and F2": "1 B at 1.40 to 1.41 Å"}, "lowest_mixture_of_other_formulas": [{"formula": "NH4F", "space_group": "P-43m", "share_of_atoms": 0.316, "formation_energy_eV_per_atom": -0.962, "structure_is_from": "our own calculations"}, {"formula": "BNH3F3", "space_group": "Pbca", "share_of_atoms": 0.281, "formation_energy_eV_per_atom": -1.88, "structure_is_from": "the Materials Project"}, {"formula": "C", "share_of_atoms": 0.237}, {"formula": "CH4", "space_group": "I-43m", "share_of_atoms": 0.132, "formation_energy_eV_per_atom": -0.258, "structure_is_from": "the Materials Project"}, {"formula": "BN", "space_group": "P6_3/mmc", "share_of_atoms": 0.035, "formation_energy_eV_per_atom": -1.409, "structure_is_from": "the Materials Project"}], "energy_above_that_mixture_meV_per_atom": 183}, "measured": ["Measured at 173 K: a = 7.169 Å, b = 6.877 Å, c = 7.474 Å and β = 105.67° (Chansaenpak et al., Chemical Communications, 2015; COD 7117552). The relaxed volume is 5.8% smaller. In the measured cell, the relaxed fractional coordinates put every atom but H within 0.12 Å of its measured place, and every H within 0.26 Å. A measured place of H is often rough, above all where it was found with X-rays, which hardly see H and put it too near the atom that it is bonded to.", "Measured: volume 9.34 Å³/atom (173 K, diffraction)."], "structure": {"cell": {"a": 7.045, "b": 6.638, "c": 7.396, "beta": 104.91}, "sites": [["C", "2e", 0.0621, 0.25, 0.4021], ["C", "2e", 0.2166, 0.25, 0.5558], ["C", "2e", 0.261, 0.25, 0.9023], ["C", "2e", 0.6954, 0.25, 0.3457], ["C", "2e", 0.9424, 0.25, 0.6542], ["H", "2e", 0.0558, 0.25, 0.2553], ["H", "2e", 0.3725, 0.25, 0.5707], ["H", "2e", 0.4137, 0.25, 0.8965], ["H", "2e", 0.7047, 0.25, 0.2012], ["H", "4f", 0.2311, 0.1161, 0.9753], ["H", "4f", 0.3825, 0.6163, 0.6276], ["B", "2e", 0.7829, 0.25, 0.7791], ["N", "2e", 0.14, 0.25, 0.7093], ["N", "2e", 0.8952, 0.25, 0.4657], ["F", "2e", 0.8776, 0.25, 0.9705], ["F", "4f", 0.3375, 0.5781, 0.2638]], "relaxed_in": "r²SCAN+rVV10", "before_relaxation": {"source": "a measured one from the Crystallography Open Database", "space_group": "P2_1/m", "cell": {"a": 7.169, "b": 6.877, "c": 7.474, "beta": 105.67}, "sites": [["C", "2e", 0.0502, 0.25, 0.4082], ["C", "2e", 0.2017, 0.25, 0.56], ["C", "2e", 0.2508, 0.25, 0.9053], ["C", "2e", 0.6877, 0.25, 0.3483], ["C", "2e", 0.9339, 0.25, 0.6573], ["H", "2e", 0.0553, 0.25, 0.2825], ["H", "2e", 0.3348, 0.25, 0.562], ["H", "2e", 0.382, 0.25, 0.897], ["H", "2e", 0.694, 0.25, 0.227], ["H", "4f", 0.227, 0.14, 0.973], ["H", "4f", 0.38, 0.639, 0.631], ["B", "2e", 0.7768, 0.25, 0.7814], ["N", "2e", 0.1284, 0.25, 0.7126], ["N", "2e", 0.8857, 0.25, 0.4704], ["F", "2e", 0.8715, 0.25, 0.9698], ["F", "4f", 0.3404, 0.5851, 0.2622]]}}, "notes_on_the_results": {"notes": ["DFT reaches this structure both by itself and after a learned potential has taken the relaxation's first steps. No distortion of lower symmetry was looked for, except any that an order of spins or orbitals brings, so the crystal may be unstable against one.", "Its volume ends 6% smaller than in the measured structure from which it began. The calculation leaves out thermal and zero-point expansion.", "The strongest bonds, judged by their lengths, form separate C₅H₈BN₂F₃ groups, and the shortest contact between those is H–F at 2.16 Å. Between atoms other than H it is C–F at 3.12 Å.", "The NH₄F in the mixture lies 11 meV per atom below a measured form, which is in space group P6_3mc (COD 2107259).", "The relaxed crystal is itself among the listed phases, and the Materials Project or the COD lists a sample in its space group.", "No moments survive from a start with parallel spins.", "The band gap is direct, at Γ. The valence bands are as high at the zone-boundary point k = (0, 0, 0.5), to within 0.01 eV. Here k is in the reciprocal axes of the conventional cell."]}, "run_times": {"relaxation_and_ground_state": ["The learned potential PET-MAD, first guess at the structure, which DFT may not use (38 atoms): 22 s on 4 vCPUs (Intel Xeon).", "r²SCAN+rVV10 single point, 2 runs (38 atoms, 24 k-points, spin-polarised): 8 s each on 16 vCPUs (AMD EPYC).", "r²SCAN+rVV10 relaxation, 4 runs (38 atoms): from 10 s to 16 s (both of those: 3×3×3 k-mesh, 8 steps) on 16 vCPUs, summing to 53 s.", "r²SCAN+rVV10 single point with band energies, 2 runs (38 atoms, 30 k-points): 7 s (bands at 13 k-points) and 9 s (bands at 79 k-points) on 16 vCPUs (AMD EPYC).", "Together these used 24 vCPU-minutes."]}}